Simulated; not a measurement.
{"formula": "Ba6NiAg3", "space_group": "P2_1/c", "property": "Bader charges", "method": {"name": "r²SCAN, with Bader's analysis of the density", "program": "our DFT code", "known_error": "In our tests on over 100 crystals, our DFT code's and VASP's mean charges of an element differed by 0.01 e in the median, and by about 0.3 e at most, in perchlorates, where our DFT code's match a calculation with all the electrons."}, "notes": ["Sites are numbered by element in the order of the structure's list, and are given only where an element's atoms differ by 0.05 e or more.", "A Bader charge is not an oxidation state: in a salt it's usually smaller, and in an alloy it also counts how the atoms share the space.", "Our own script averages the atoms' charges, and gives any maximum of the density on a bond between two like atoms of a non-metal or metalloid to those atoms.", "Electrons between the atoms, as in an electride, count as an atom's unless the density has a maximum there."], "values": {"mean_charges_e": {"Ba": 0.98, "Ni": -1.56, "Ag": -1.43}, "charges_of_unlike_sites_e": {"Ag1": -1.34, "Ag2": -1.47}, "mean_basin_volumes_Å3": {"Ba": 38.2, "Ni": 37.6, "Ag": 50.5}}, "structure": {"cell": {"a": 8.016, "b": 8.826, "c": 14.12, "beta": 123.09}, "sites": [["Ba", "4e", 0.0946, 0.043, 0.2402], ["Ba", "4e", 0.2344, 0.6909, 0.0713], ["Ba", "4e", 0.3771, 0.1695, 0.0646], ["Ni", "2a", 0, 0, 0], ["Ag", "2d", 0.5, 0, 0.5], ["Ag", "4e", 0.3047, 0.1111, 0.7547]], "relaxed_in": "r²SCAN", "starting_structure": "a calculated one from the Alexandria database"}, "ground_state": {"method": "r²SCAN", "program": "our DFT code", "energy_above_hull_meV_per_atom": 65, "magnetic_order": "none"}, "run_times": {"this_property": ["Our DFT code, r²SCAN single point with Bader charges (20 atoms, 120 k-points): 46 s on 16 vCPUs (Intel Xeon)."]}}